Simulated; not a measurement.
{"formula": "Ag2Mn3Br8", "space_group": "R-3m", "property": "effective masses", "method": {"name": "r²SCAN+U+rVV10 without spin–orbit coupling or phonons, as the bare bands' conductivity masses, averaged over each edge's carriers at 300 K", "program": "The DFT code and BoltzTraP2 26.3.1"}, "notes": ["A carrier's mass is the harmonic mean over directions.", "The distance to the next band is the least at one k-point, among the states within 0.1 eV of the edge.", "Spin–orbit coupling splits a degenerate valence top, and can make the holes' density-of-states mass lighter.", "The moments are held in their order, which a real crystal may have lost at 300 K. Another order, even of nearly the same energy, can halve or double a heavy mass.", "These masses can depend strongly on the U, and with the same U two codes differed by a quarter in one of our tests. Real carriers in such a crystal may hop as small polarons, which are left out.", "The remaining notes are on the crystal's structure and ground state.", "In our tests on five chlorides and bromides, the gap in r²SCAN with a U was up to 1.5 eV too narrow.", "r²SCAN+U+rVV10 can choose the wrong magnetic order, or give one to a crystal that really has none."], "caution": "Some of these results are doubtful; see the notes after them.", "values": {"electron_mass_mₑ": 0.31, "electron_masses_by_direction_mₑ": {"in the ab plane": 0.31, "along c": 0.3}, "electron_density_of_states_mass_mₑ": 0.3, "effective_density_of_conduction_states_at_300_K_per_cm3": 4.1e+18, "distance_to_the_next_conduction_band_of_its_spin_eV": 0.22, "hole_mass_mₑ": 3.0, "hole_masses_by_direction_mₑ": {"in the ab plane": 3.7, "along c": 2.2}, "hole_density_of_states_mass_mₑ": 4.7, "effective_density_of_valence_states_at_300_K_per_cm3": 2.6e+20, "distance_to_the_next_valence_band_of_its_spin_eV": 0.0}, "structure": {"cell": {"a": 7.713, "c": 20.293}, "sites": [["Ag", "6c", 0, 0, 0.3362], ["Mn", "9d", 0.5, 0, 0.5], ["Br", "6c", 0, 0, 0.0919], ["Br", "18h", 0.1632, 0.8368, 0.2426]], "relaxed_in": "r²SCAN+U+rVV10 (U = 1.7 eV on Mn)", "starting_structure": "a calculated one, made by putting other elements into a structure from the Materials Project or the Crystallography Open Database and relaxing it with the learned potential PET-OMat"}, "ground_state": {"method": "r²SCAN+U+rVV10", "program": "dft", "energy_above_hull_meV_per_atom": 34, "magnetic_order": "antiferromagnetic"}, "notes_on_the_results": {"notes": ["Two bands of one spin meet at the valence top, to within 5 meV.", "The magnetic cell is twice as large as the crystal's primitive cell. That folds the bands, so the next band can be the same one, brought from another wavevector."], "on_the_method": {"known_error": "We have no test on magnets or on bands as narrow as its holes', whose masses depend strongly on the functional and the U, and whose real carriers often hop as small polarons."}}, "run_times": {"this_property": ["r²SCAN+U+rVV10 single point with band energies, 8 runs (26 atoms, 64 k-points, spin-polarised): from 21 s (bands at 12 k-points) to 2.9 min (bands at 160 k-points) on 16 vCPUs (Intel Xeon), summing to 16 min.", "BoltzTraP2, band interpolation and Boltzmann transport (26 atoms, 22 bands, 178 irreducible k-points): 8 s on 4 vCPUs (Intel Xeon).", "Together these used 4.4 vCPU-hours."]}}